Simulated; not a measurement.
{"formula": "NaLiY2F8", "space_group": "Cmcm", "property": "effective masses", "method": {"name": "r²SCAN without spin–orbit coupling or phonons, as the bare bands' conductivity masses, averaged over each edge's carriers at 300 K", "program": "The DFT code and BoltzTraP2 26.3.1", "known_error": "We have no test on bands as narrow as its holes', whose masses depend strongly on the functional, and whose real carriers often hop as small polarons, while in our tests the electrons' masses of 12 semiconductors were 8% off HSE06's."}, "notes": ["A carrier's mass is the harmonic mean over directions.", "The distance to the next band is the least at one k-point, among the states within 0.1 eV of the edge.", "The remaining notes are on the crystal's structure and ground state.", "The gap of a halide in r²SCAN is typically 25 to 35% too narrow, by our tests."], "values": {"electron_mass_mₑ": 0.67, "electron_masses_by_direction_mₑ": {"along c": 0.62, "along b": 0.68, "along a": 0.73}, "electron_density_of_states_mass_mₑ": 0.66, "effective_density_of_conduction_states_at_300_K_per_cm3": 1.4e+19, "conduction_bottom_at": "Γ", "distance_to_the_next_conduction_band_eV": 0.64, "hole_mass_mₑ": 6.6, "hole_masses_by_direction_mₑ": {"along a": 4.3, "along b": 7.1, "along c": 12}, "hole_density_of_states_mass_mₑ": 7.7, "effective_density_of_valence_states_at_300_K_per_cm3": 5.4e+20, "valence_top_at": "Γ", "distance_to_the_next_valence_band_eV": 0.0}, "structure": {"cell": {"a": 10.447, "b": 8.275, "c": 7.017}, "sites": [["Na", "4c", 0, 0.3388, 0.25], ["Li", "4a", 0, 0, 0], ["Y", "8g", 0.1864, 0.7358, 0.25], ["F", "4c", 0, 0.6067, 0.25], ["F", "4c", 0, 0.913, 0.25], ["F", "8g", 0.2175, 0.4712, 0.25], ["F", "16h", 0.1371, 0.1996, 0.0514]], "relaxed_in": "r²SCAN", "starting_structure": "a measured one from the Crystallography Open Database"}, "ground_state": {"method": "r²SCAN", "program": "dft", "energy_above_hull_meV_per_atom": 15, "magnetic_order": "none"}, "run_times": {"this_property": ["r²SCAN single point with band energies, 5 runs (24 atoms, 36 k-points): from 8 s (bands at 42 k-points) to 23 s (bands at 320 k-points) on 16 vCPUs (AMD EPYC), summing to 77 s.", "BoltzTraP2, band interpolation and Boltzmann transport (24 atoms, 13 bands, 378 irreducible k-points): 7 s on 4 vCPUs (AMD EPYC).", "Together these used 21 vCPU-minutes."]}}